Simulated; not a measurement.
{"formula": "KMnCl3", "space_group": "Pm-3m", "property": "magnetic ordering temperature, exchange couplings and magnons", "method": {"name": "r²SCAN+U (U = 1.7 eV on Mn) fit to collinear orders' energies, with a classical Monte Carlo", "program": "The DFT code and UppASD 6.0.2", "known_error": "On oxides and fluorides with a U it was mostly too low, and came within a quarter of the measured ordering temperature for 7 of 9 in our first test but only 1 of 11 in a second, where it gave 0.1 to 2 times the measured one, and it was far too high for a ferromagnetic iodide."}, "notes": ["The couplings are from the energies of collinear orders, with the relaxed crystal held. 12 runs were made, in cells of up to 20 atoms. The k-meshes have 24 to 75 points.", "The magnons are from linear spin-wave theory without anisotropy.", "The Curie–Weiss temperature is much rougher than an ordering temperature, and can have the wrong sign where couplings compete.", "A coupling's neighbours are the number of such pairs that an atom of its first site has, on average.", "With the same couplings, quantum spins S would have mean-field and Curie–Weiss temperatures (S + 1)/S times as large as these classical ones.", "With a U the couplings and magnons may still be too strong. Classical spins order too low, which can hide that in the temperature.", "The remaining notes are on the crystal's structure and ground state.", "In our tests on five chlorides and bromides, the gap in r²SCAN with a U was up to 1.5 eV too narrow.", "r²SCAN+U can choose the wrong magnetic order, or give one to a crystal that really has none."], "caution": "The crystal's structure or ground state is in some doubt; see the notes after the results.", "structure": {"cell": {"a": 5.025}, "sites": [["K", "1a", 0, 0, 0], ["Mn", "1b", 0.5, 0.5, 0.5], ["Cl", "3c", 0, 0.5, 0.5]], "relaxed_in": "r²SCAN+U (U = 1.7 eV on Mn)", "starting_structure": "a calculated one from the Materials Cloud three-dimensional crystals database, as copied in the data set Massive Atomic Diversity"}, "values": {"neel_temperature_K": 108, "mean_field_temperature_K": 156, "curie_weiss_temperature_K": -193, "model_keeps_the_order": true, "magnon_bandwidth_meV": 16, "fastest_magnon_speed_km_per_s": 7.0, "mean_spins_with_what_they_induce_μB": {"Mn": 5.0}, "chief_couplings": [{"pair": "Mn–Mn", "distance_Å": 5.03, "neighbours": 6, "spins": "opposed", "J_meV": -7.52}, {"pair": "Mn–Mn", "distance_Å": 7.11, "neighbours": 12, "spins": "parallel", "J_meV": -0.4}]}, "measured": ["Measured on KMnCl3 (phase not stated): Curie-Weiss temperature -74 K (fit between 18 and 300 C, magnetic susceptibility).", "Measured on KMnCl3 (β): Curie-Weiss temperature 1.5 K (fit above 24.3 K).", "Measured on KMnCl3 (tetragonal): Curie-Weiss temperature -122 K.", "Measured on KMnCl3 (phase not stated): Néel temperature 100 K (magnetic resonance).", "Measured on Cl3KMn (Pnma): Néel temperature 100 K (roughly).", "Measured on KMnCl3 (α): Néel temperature 98 K."], "ground_state": {"method": "r²SCAN+U", "program": "dft", "energy_above_hull_meV_per_atom": 22, "magnetic_order": "antiferromagnetic"}, "notes_on_the_results": {"notes": ["They are fitted to E = −Σ J e·e over pairs of unit vectors, so a positive J favours parallel spins. There are 3 couplings, out to 8.7 Å, which take in those of longer bonds. Of the couplings, 1 is too small to tell from none, and taken as none. The fit misses the energies by 0.10 meV per spin, where those energies span 45 meV per spin.", "All of one atom's couplings add up to: Mn +40.3 meV. In such a sum each counts as positive where it favours this order. In the model, parallel spins lie 45 meV per spin above this order, with the structure held.", "In the model this order is stable against every small turn, so no spiral, canting or other order lies lower.", "The remaining notes are on the crystal's structure and ground state.", "The crystal lies 22 meV per atom above another structure of this formula, one from the Materials Project in space group Pnma."]}, "run_times": {"this_property": ["r²SCAN+U single point, 12 runs (spin-polarised): from 5 s (10 atoms, 48 k-points) to 18 s (20 atoms, 24 k-points) on 4 vCPUs (AMD EPYC), summing to 1.8 min.", "UppASD, classical Heisenberg Monte Carlo temperature scan with the model's ground state and spin waves (2 spins and 18 couplings per cell, supercells of some thousands of spins): 29 s on 16 vCPUs (AMD EPYC).", "Together these used 15 vCPU-minutes."]}}